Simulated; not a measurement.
{"formula": "Co3P6O20", "space_group": "C222_1", "property": "orbital make-up of the electronic states", "method": {"name": "r²SCAN+U (U = 2.3 eV on Co), with Löwdin's projections of the states", "program": "our DFT code", "known_error": "In our tests on eleven compounds of Cr to Ni, VASP's U, which acts on other orbitals than our DFT code's, gave the d states 1 to 9 points more of the valence edge, in one made the lowest empty state another band's, and moved the d states' centre up by up to 0.4 eV and the anion's p down by up to 0.6 in the five where those were compared, while another choice of orbitals often changes a share by 10 to 60% of itself."}, "notes": ["Our DFT code projects the states on free atoms' orbitals, made orthogonal by Löwdin's method, and our own script averages over energy, so counts and shares are approximate.", "A shell's centre is the mean energy of the middle 80% of its filled states, over all its element's atoms, and its marks are the means around their 10% and 90% points. Its count includes its share of the bonds, so a formally empty shell has one too.", "What a shell has below the lowest energy that is counted, as in the 2s bands of N, O and F, is left out, so its count can be short.", "Energies are from the valence-band top, and states are counted down to −12 eV. A shell may have gaps between its marks, so its centre is a mean and needn't be a level. Weight in a distant band can pull a mark far out, and the centre too.", "The U lowers the filled states of the shell that it acts on and raises the empty ones, so these figures depend on its size.", "The shares of the highest filled and the lowest empty state are means over any states that are degenerate with them. Those within 0.3 eV can differ, since a flatter band nearby can outweigh that state.", "The rest of the states lies in shells that aren't named, such as most elements' outer s, or in no orbital, as between the atoms. Most metals' empty p shells aren't projected on, so their neighbours' counts and shares take in part of that weight.", "The remaining notes are on the crystal's structure and ground state.", "In our tests on oxides, the gap in r²SCAN with a U missed measured ones by 0.5 eV on average, and was about as often too wide as too narrow.", "r²SCAN+U can choose the wrong magnetic order, or give one to a crystal that really has none."], "caution": "The crystal's structure or ground state is in some doubt; see the notes after the results.", "values": {"filled_shells": {"Co 3d": {"electrons_per_atom": 6.7, "centre_eV": -4.96, "lower_mark_eV": -7.7, "upper_mark_eV": -1.2}, "P 3p": {"electrons_per_atom": 1.1, "centre_eV": -5.46, "lower_mark_eV": -9.1, "upper_mark_eV": -2.0}, "O 2p": {"electrons_per_atom": 5.0, "centre_eV": -3.0, "lower_mark_eV": -7.2, "upper_mark_eV": -0.6}}, "shares_within_0.3_eV_of_the_valence_band_top_percent": {"O 2p": 89, "Co 3d": 9, "the rest": 2}, "shares_within_0.3_eV_of_the_conduction_band_bottom_percent": {"O 2p": 60, "Co 3d": 38, "P 3p": 1, "the rest": 1}, "shares_of_the_highest_filled_state_percent": {"O 2p": 94, "Co 3d": 4, "P 3p": 1, "the rest": 1}, "shares_of_the_lowest_empty_state_percent": {"O 2p": 59, "Co 3d": 39, "P 3p": 1, "the rest": 2}, "other_spins_edge_below_the_valence_band_top_eV": 0.09, "other_spins_edge_above_the_conduction_band_bottom_eV": 0.98, "top_and_bottom_have_opposite_spins": false}, "structure": {"cell": {"a": 10.123, "b": 13.142, "c": 12.239}, "sites": [["Co", "4a", 0.1392, 0, 0], ["Co", "4b", 0, 0.2422, 0.25], ["Co", "4b", 0, 0.7002, 0.25], ["P", "8c", 0.0556, 0.2031, 0.5151], ["P", "8c", 0.2313, 0.1394, 0.683], ["P", "8c", 0.2377, 0.0602, 0.2229], ["O", "8c", 0.0105, 0.2874, 0.5921], ["O", "8c", 0.0318, 0.1095, 0.9731], ["O", "8c", 0.0772, 0.2405, 0.4016], ["O", "8c", 0.1242, 0.3479, 0.2021], ["O", "8c", 0.1295, 0.137, 0.2108], ["O", "8c", 0.1307, 0.4007, 0.7625], ["O", "8c", 0.1387, 0.194, 0.7582], ["O", "8c", 0.1942, 0.0212, 0.6857], ["O", "8c", 0.1992, 0.1673, 0.5595], ["O", "8c", 0.2448, 0.5004, 0.6166]], "relaxed_in": "r²SCAN+U (U = 2.3 eV on Co)", "starting_structure": "a calculated one from the Materials Project"}, "ground_state": {"method": "r²SCAN+U", "program": "our DFT code", "energy_above_hull_meV_per_atom": 88, "magnetic_order": "ferrimagnetic", "kind_of_order_is_decided_in_this_method": false}, "notes_on_the_results": {"notes": ["The remaining notes are on the crystal's structure and ground state.", "Started from a learned potential's guess instead, DFT relaxes the crystal into another form, with space group C222_1 and 13.43 Å³ per atom, which is 7 meV per atom lower, and which the energy above the hull doesn't count.", "The magnetic order is undecided, since the lowest states are too close to rank with confidence.", "The electrons with a U may settle in several states, and this is the lowest that a search found in this cell."]}, "run_times": {"this_property": ["Our DFT code, r²SCAN+U single point with density of states (58 atoms, 48 k-points, 245-point k-mesh for the density of states, spin-polarised): 15 min on 16 vCPUs (AMD EPYC)."]}}